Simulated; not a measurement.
{"formula": "SrCeO3", "space_group": "Pnma", "property": "infrared spectrum", "method": {"name": "r²SCAN, from the harmonic vibrations at Γ and the Born charges", "program": "dft", "known_error": "In our tests of r²SCAN on 200 measured infrared and Raman lines of 41 crystals, half of the frequencies were within 1.6% and nine in ten within 7%, soft ones worst, but no intensity was compared with a measurement."}, "notes": ["By symmetry, the optical modes are 7Ag + 5B1g + 7B2g + 5B3g, seen in Raman spectra alone; 9B1u + 7B2u + 9B3u, seen in infrared spectra alone; and 8Au, seen in neither.", "Only a few kinds of bond are examined in naming a mode's motion, so it may also stretch others.", "The lines are at their harmonic, transverse frequencies. Stability away from Γ wasn't calculated. Intensities are areas, averaged over directions and for a mole of the formula as it's written. A relative one has the largest as 100, and is null where symmetry forbids the line. Brackets give the direction of the field that is absorbed. Only the main shares of the kinetic energy are given.", "The remaining notes are on the crystal's structure and ground state.", "The gap in r²SCAN is typically 20 to 30% too narrow, by our tests."], "caution": "The crystal's structure or ground state is in some doubt; see the notes after the results.", "values": {"infrared_active_lines": 25, "strongest_line_cm-1": 367, "its_intensity_km_per_mol": 976, "total_intensity_km_per_mol": 5731, "highest_polar_longitudinal_frequency_cm-1": 603, "lines": [{"frequency_cm-1": 73, "symmetry": "B2u (∥ b)", "relative_intensity": 12, "raman_active": false, "kinetic_energy": "O 47%, Ce 37%, Sr 16%"}, {"frequency_cm-1": 77, "symmetry": "Au", "relative_intensity": null, "raman_active": false, "kinetic_energy": "Ce 48%, Sr 27%, O 26%"}, {"frequency_cm-1": 87, "symmetry": "B3u (∥ a)", "relative_intensity": 2, "raman_active": false, "kinetic_energy": "Sr 62%, Ce 29%"}, {"frequency_cm-1": 94, "symmetry": "B1u (∥ c)", "relative_intensity": 1, "raman_active": false, "kinetic_energy": "Sr 69%, Ce 26%"}, {"frequency_cm-1": 99, "symmetry": "Ag", "relative_intensity": null, "raman_active": true, "kinetic_energy": "Sr 51%, O 49%"}, {"frequency_cm-1": 101, "symmetry": "B3g", "relative_intensity": null, "raman_active": true, "kinetic_energy": "Sr 81%, O 19%"}, {"frequency_cm-1": 109, "symmetry": "B1g", "relative_intensity": null, "raman_active": true, "kinetic_energy": "O 51%, Sr 49%"}, {"frequency_cm-1": 111, "symmetry": "Au", "relative_intensity": null, "raman_active": false, "kinetic_energy": "Ce 76%, Sr 21%"}, {"frequency_cm-1": 114, "symmetry": "B2u (∥ b)", "relative_intensity": 6, "raman_active": false, "kinetic_energy": "Ce 59%, Sr 31%"}, {"frequency_cm-1": 116, "symmetry": "Ag", "relative_intensity": null, "raman_active": true, "kinetic_energy": "Sr 93%"}, {"frequency_cm-1": 119, "symmetry": "B2g", "relative_intensity": null, "raman_active": true, "kinetic_energy": "Sr 98%"}, {"frequency_cm-1": 120, "symmetry": "Au", "relative_intensity": null, "raman_active": false, "kinetic_energy": "Sr 49%, Ce 45%"}, {"frequency_cm-1": 133, "symmetry": "B1u (∥ c)", "relative_intensity": 10, "raman_active": false, "kinetic_energy": "Sr 47%, O 32%, Ce 21%"}, {"frequency_cm-1": 140, "symmetry": "B2g", "relative_intensity": null, "raman_active": true, "kinetic_energy": "Sr 92%"}, {"frequency_cm-1": 141, "symmetry": "B3u (∥ a)", "relative_intensity": 6, "raman_active": false, "kinetic_energy": "Sr 40%, Ce 32%, O 28%"}, {"frequency_cm-1": 156, "symmetry": "B3u (∥ a)", "relative_intensity": 2, "raman_active": false, "kinetic_energy": "Ce 61%, Sr 24%, O 15%"}, {"frequency_cm-1": 156, "symmetry": "B1g", "relative_intensity": null, "raman_active": true, "kinetic_energy": "O 55%, Sr 45%"}, {"frequency_cm-1": 162, "symmetry": "Au", "relative_intensity": null, "raman_active": false, "kinetic_energy": "O 80%, Ce 20%"}, {"frequency_cm-1": 178, "symmetry": "B2u (∥ b)", "relative_intensity": 33, "raman_active": false, "kinetic_energy": "Ce 65%, O 30%"}, {"frequency_cm-1": 182, "symmetry": "Ag", "relative_intensity": null, "raman_active": true, "kinetic_energy": "Sr 53%, O 47%"}, {"frequency_cm-1": 183, "symmetry": "B1u (∥ c)", "relative_intensity": 28, "raman_active": false, "kinetic_energy": "Ce 76%, O 22%"}, {"frequency_cm-1": 195, "symmetry": "B3u (∥ a)", "relative_intensity": 2, "raman_active": false, "kinetic_energy": "O 73%, Ce 16%"}, {"frequency_cm-1": 195, "symmetry": "Au", "relative_intensity": null, "raman_active": false, "kinetic_energy": "Ce 82%, O 18%"}, {"frequency_cm-1": 198, "symmetry": "B2g", "relative_intensity": null, "raman_active": true, "kinetic_energy": "O 94%"}, {"frequency_cm-1": 203, "symmetry": "B1u (∥ c)", "relative_intensity": 3, "raman_active": false, "kinetic_energy": "Ce 40%, O 33%, Sr 27%"}, {"frequency_cm-1": 212, "symmetry": "B2u (∥ b)", "relative_intensity": 0, "raman_active": false, "kinetic_energy": "Ce 61%, O 24%"}, {"frequency_cm-1": 214, "symmetry": "B1u (∥ c)", "relative_intensity": 4, "raman_active": false, "kinetic_energy": "O 52%, Ce 33%"}, {"frequency_cm-1": 225, "symmetry": "B3g", "relative_intensity": null, "raman_active": true, "kinetic_energy": "O 82%, Sr 18%"}, {"frequency_cm-1": 227, "symmetry": "B3u (∥ a)", "relative_intensity": 26, "raman_active": false, "kinetic_energy": "O 42%, Ce 37%, Sr 21%"}, {"frequency_cm-1": 236, "symmetry": "Ag", "relative_intensity": null, "raman_active": true, "kinetic_energy": "O 99%"}, {"frequency_cm-1": 243, "symmetry": "B3u (∥ a)", "relative_intensity": 53, "raman_active": false, "kinetic_energy": "O 59%, Ce 32%"}, {"frequency_cm-1": 268, "symmetry": "B1g", "relative_intensity": null, "raman_active": true, "kinetic_energy": "O 96%"}, {"frequency_cm-1": 276, "symmetry": "B2g", "relative_intensity": null, "raman_active": true, "kinetic_energy": "O 97%"}, {"frequency_cm-1": 285, "symmetry": "Au", "relative_intensity": null, "raman_active": false, "kinetic_energy": "O 74%, Ce 24%"}, {"frequency_cm-1": 290, "symmetry": "B1u (∥ c)", "relative_intensity": 46, "raman_active": false, "kinetic_energy": "O 66%, Ce 29%"}, {"frequency_cm-1": 292, "symmetry": "B2u (∥ b)", "relative_intensity": 72, "raman_active": false, "kinetic_energy": "O 76%, Ce 23%", "motion": "stretches Ce–O"}, {"frequency_cm-1": 313, "symmetry": "Ag", "relative_intensity": null, "raman_active": true, "kinetic_energy": "O 98%"}, {"frequency_cm-1": 315, "symmetry": "B1u (∥ c)", "relative_intensity": 40, "raman_active": false, "kinetic_energy": "O 75%, Ce 22%"}, {"frequency_cm-1": 316, "symmetry": "B3g", "relative_intensity": null, "raman_active": true, "kinetic_energy": "O 100%", "motion": "stretches Ce–O"}, {"frequency_cm-1": 323, "symmetry": "Ag", "relative_intensity": null, "raman_active": true, "kinetic_energy": "O 100%", "motion": "stretches Ce–O"}, {"frequency_cm-1": 324, "symmetry": "B1g", "relative_intensity": null, "raman_active": true, "kinetic_energy": "O 100%", "motion": "stretches Ce–O"}, {"frequency_cm-1": 328, "symmetry": "B3u (∥ a)", "relative_intensity": 10, "raman_active": false, "kinetic_energy": "O 78%, Ce 21%"}, {"frequency_cm-1": 334, "symmetry": "B1u (∥ c)", "relative_intensity": 7, "raman_active": false, "kinetic_energy": "O 98%"}, {"frequency_cm-1": 341, "symmetry": "Au", "relative_intensity": null, "raman_active": false, "kinetic_energy": "O 96%", "motion": "stretches Ce–O"}, {"frequency_cm-1": 341, "symmetry": "B2g", "relative_intensity": null, "raman_active": true, "kinetic_energy": "O 99%"}, {"frequency_cm-1": 347, "symmetry": "B3g", "relative_intensity": null, "raman_active": true, "kinetic_energy": "O 100%"}, {"frequency_cm-1": 354, "symmetry": "B2u (∥ b)", "relative_intensity": 9, "raman_active": false, "kinetic_energy": "O 98%", "motion": "stretches Ce–O"}, {"frequency_cm-1": 363, "symmetry": "Ag", "relative_intensity": null, "raman_active": true, "kinetic_energy": "O 100%"}, {"frequency_cm-1": 364, "symmetry": "B2u (∥ b)", "relative_intensity": 57, "raman_active": false, "kinetic_energy": "O 98%", "motion": "stretches Ce–O"}, {"frequency_cm-1": 367, "symmetry": "B3u (∥ a)", "relative_intensity": 100, "raman_active": false, "kinetic_energy": "O 97%", "motion": "stretches Ce–O"}, {"frequency_cm-1": 373, "symmetry": "Au", "relative_intensity": null, "raman_active": false, "kinetic_energy": "O 98%", "motion": "stretches Ce–O"}, {"frequency_cm-1": 390, "symmetry": "B1u (∥ c)", "relative_intensity": 57, "raman_active": false, "kinetic_energy": "O 98%", "motion": "stretches Ce–O"}, {"frequency_cm-1": 399, "symmetry": "B2g", "relative_intensity": null, "raman_active": true, "kinetic_energy": "O 100%"}, {"frequency_cm-1": 408, "symmetry": "B3u (∥ a)", "relative_intensity": 1, "raman_active": false, "kinetic_energy": "O 81%, Ce 18%"}, {"frequency_cm-1": 586, "symmetry": "B1g", "relative_intensity": null, "raman_active": true, "kinetic_energy": "O 98%", "motion": "stretches Ce–O"}, {"frequency_cm-1": 638, "symmetry": "B2g", "relative_intensity": null, "raman_active": true, "kinetic_energy": "O 100%", "motion": "stretches Ce–O"}, {"frequency_cm-1": 657, "symmetry": "B3g", "relative_intensity": null, "raman_active": true, "kinetic_energy": "O 100%", "motion": "stretches Ce–O"}]}, "structure": {"cell": {"a": 6.172, "b": 8.599, "c": 6.008}, "sites": [["Sr", "4c", 0.0479, 0.25, 0.4864], ["Ce", "4a", 0, 0, 0], ["O", "4c", 0.4542, 0.25, 0.6083], ["O", "8d", 0.2015, 0.5585, 0.7009]], "relaxed_in": "r²SCAN", "starting_structure": "a calculated one from the Materials Project"}, "ground_state": {"method": "r²SCAN", "program": "dft", "energy_above_hull_meV_per_atom": 21, "magnetic_order": "none"}, "notes_on_the_results": {"notes": ["The Born charges, as means over directions and each element's atoms, are 2.44 for Sr, 5.53 for Ce and −2.65 for O. A line's dipole needn't follow from the mean Born charges, since their principal values run from −4.62 to −1.54 for O.", "The remaining notes are on the crystal's structure and ground state.", "Learned potentials relaxed some other structures of this formula and put them higher, and DFT didn't calculate them, so one may still be lower."]}, "run_times": {"this_property": ["r²SCAN DFPT Γ-point phonons, permittivity and Born charges with their ground state (20 atoms, 72 k-points, 288-point k-mesh for the field's response in a reduced basis): 2.1 min on one H100 GPU."]}}